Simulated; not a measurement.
{"formula": "Y3Ir2PtSn3", "space_group": "P-62m", "property": "orbital make-up of the electronic states", "method": {"name": "r²SCAN, with Löwdin's projections of the states", "program": "our DFT code", "known_error": "In our tests on 61 crystals, our DFT code and VASP agreed within 0.05 eV on a centre and 1 point on a share nine times in ten, but another choice of orbitals often changes a share by 10 to 60% of itself, and typically moves a centre by 0.1 eV, or by 0.3 for an early metal's d and 0.7 for a metal's p."}, "notes": ["Our DFT code projects the states on free atoms' orbitals, made orthogonal by Löwdin's method, and our own script averages over energy, so counts and shares are approximate.", "A shell's centre is the mean energy of the middle 80% of its filled states, over all its element's atoms, and its marks are the means around their 10% and 90% points. Its count includes its share of the bonds, so a formally empty shell has one too.", "Energies are from the Fermi level, and states are counted down to −12 eV, or −17 for Y 4d, Sn 5s and Sn 5p. A shell may have gaps between its marks, so its centre is a mean and needn't be a level. Weight in a distant band can pull a mark far out, and the centre too.", "Densities of states are of both spins, and are converged to about 5%, except beside narrow peaks and in dips. Those at the Fermi level are averaged over about 0.1 eV, so beside a steep edge they take in its tail.", "The rest of the states lies in shells that aren't named, such as most elements' outer s, or in no orbital, as between the atoms. Most metals' empty p shells aren't projected on, so their neighbours' counts and shares take in part of that weight.", "The d shell of Y is wide enough to take in part of the neighbours' states, so its weight in the filled states and at the Fermi level can be too high.", "These states are calculated without spin–orbit coupling, which would split Ir 5d, Pt 5d and Sn 5p."], "structure": {"cell": {"a": 7.477, "c": 3.95}, "sites": [["Y", "3f", 0.4057, 0, 0], ["Ir", "2d", "1/3", "2/3", 0.5], ["Pt", "1a", 0, 0, 0], ["Sn", "3g", 0.7359, 0, 0.5]], "relaxed_in": "r²SCAN", "starting_structure": "a calculated one from the Open Quantum Materials Database"}, "values": {"filled_shells": {"Y 4d": {"electrons_per_atom": 2.1, "centre_eV": -2.63, "lower_mark_eV": -6.4, "upper_mark_eV": -0.4}, "Ir 5d": {"electrons_per_atom": 8.2, "centre_eV": -2.38, "lower_mark_eV": -3.6, "upper_mark_eV": -1.1}, "Pt 5d": {"electrons_per_atom": 9.0, "centre_eV": -3.9, "lower_mark_eV": -5.3, "upper_mark_eV": -2.5}, "Sn 5s": {"electrons_per_atom": 1.3, "centre_eV": -7.99, "lower_mark_eV": -9.7, "upper_mark_eV": -3.2}, "Sn 5p": {"electrons_per_atom": 2.8, "centre_eV": -3.17, "lower_mark_eV": -5.8, "upper_mark_eV": -0.5}}, "states_at_the_fermi_level_per_eV_per_atom": 0.44, "mean_states_per_eV_per_atom_in_ranges_from_the_fermi_level": {"−1.5 to 0 eV": 0.59, "−0.3 to 0 eV": 0.55, "0 to 0.3 eV": 0.42, "0 to 1.5 eV": 0.38}, "shares_at_the_fermi_level_percent": {"Y 4d": 32, "Sn 5p": 31, "Ir 5d": 23, "Pt 5d": 3, "Sn 5s": 1, "the rest": 11}, "states_at_the_fermi_level_per_eV_per_atom_of_its_element": {"Y 4d": 0.42, "Ir 5d": 0.46, "Pt 5d": 0.1, "Sn 5s": 0.015, "Sn 5p": 0.41}}, "ground_state": {"method": "r²SCAN", "program": "our DFT code", "energy_above_hull_meV_per_atom": 37, "magnetic_order": "none"}, "notes_on_the_results": {"notes": ["Within 1.5 eV of the Fermi level the density of states, per eV and atom and averaged over about 0.1 eV, is highest (0.73) at −0.30 eV. Within 1.5 eV of the Fermi level it is lowest (0.28) at +0.50 eV."]}, "run_times": {"this_property": ["Our DFT code, r²SCAN single point with density of states (9 atoms, 324 k-points, 1,700-point k-mesh for the density of states): 25 s on 16 vCPUs (AMD EPYC)."]}}